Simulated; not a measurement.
{"formula": "Co7O2(AsO6)(AsO4)", "space_group": "Imma", "property": "magnetic ground state among collinear orders", "method": {"name": "r²SCAN+U (U = 2.3 eV on Co)", "program": "dft", "known_error": "On oxides and halides with a U in our tests, it told rightly whether a magnet has a net moment or is an antiferromagnet in 158 of 184, missed measured ordered moments by 0.3 μB on average, and gave an order to 10 of 11 that really have none. Its competing phases and elements may have used one too. Put on one zero, their energies agreed within 0.13 meV per atom in nine of ten, but about one magnetic run in fifty ended in another state."}, "notes": ["The moments are spins alone, and a site's is that within a sphere whose radius is about 0.4 of its atom's shortest bond.", "A label such as Co1 counts that element's sites, in the structure's order.", "In our tests on oxides, the gap in r²SCAN with a U missed measured ones by 0.5 eV on average, and was about as often too wide as too narrow."], "caution": "Some of these results are doubtful; see the notes after them.", "structure": {"cell": {"a": 5.841, "b": 18.123, "c": 8.5}, "sites": [["Co", "4c", 0.25, 0.25, 0.25], ["Co", "8g", 0.25, 0.0888, 0.25], ["Co", "8h", 0, 0.0718, 0.6284], ["Co", "8h", 0, 0.1643, 0.9784], ["As", "4a", 0, 0, 0], ["As", "4e", 0, 0.25, 0.621], ["O", "8h", 0, 0.0084, 0.2167], ["O", "8h", 0, 0.1692, 0.2189], ["O", "8h", 0, 0.1726, 0.7331], ["O", "8i", 0.2412, 0.25, 0.5085], ["O", "16j", 0.2182, 0.074, 0.9958]], "relaxed_in": "r²SCAN+U (U = 2.3 eV on Co)", "starting_structure": "a calculated one from the Materials Project"}, "values": {"magnetic_order": "antiferromagnetic", "kind_of_order_is_decided_in_this_method": true, "net_moment_μB_per_formula_unit": 0.0, "site_moments_μB": {"Co1": [2.58, -2.58], "Co2": [2.59, -2.59], "Co3": [2.49, -2.49], "Co4": [2.59, -2.59], "O1": [0.04, -0.04], "O2": [0.05, -0.05], "O3": [0.05, -0.05], "O4": [0.05, -0.05, 0.02, -0.02], "O5": [0.03, -0.03]}, "list_of_orders": [{"order": "spins opposed in all of the Co1–Co1 pairs at 2.93 Å, none of the Co4–Co4 pairs at 3.10 Å, none of the Co3–Co3 pairs at 3.40 Å, none of the Co3–Co4 pairs at 3.42 Å and all of the Co1–Co2 pairs at 4.14 Å", "energy_meV_per_magnetic_atom": -26}, {"order": "spins opposed in all of the Co1–Co1 pairs at 2.93 Å, all of the Co4–Co4 pairs at 3.10 Å, all of the Co3–Co3 pairs at 3.40 Å, all of the Co3–Co4 pairs at 3.42 Å and all of the Co1–Co2 pairs at 4.14 Å", "energy_meV_per_magnetic_atom": -26}, {"order": "the ground state's order (spins opposed in all of the Co1–Co1 pairs at 2.93 Å, none of the Co4–Co4 pairs at 3.10 Å, all of the Co3–Co3 pairs at 3.40 Å, none of the Co3–Co4 pairs at 3.42 Å and all of the Co1–Co2 pairs at 4.14 Å)", "energy_meV_per_magnetic_atom": -26}, {"order": "parallel spins", "energy_meV_per_magnetic_atom": 0}]}, "ground_state": {"method": "r²SCAN+U", "program": "dft", "energy_above_hull_meV_per_atom": 0}, "notes_on_the_results": {"notes": ["By their coarse meshes of k-points, the list's energies can be several meV off.", "Spins are opposed in all of the Co1–Co1 pairs at 2.92 Å and in all of the Co2–Co2 pairs at 2.92 Å. The pairs that O bridges at over 140° are Co–O–Co at 4.13 Å (165°), all opposed.", "This is the lowest state found from 74 collinear starts. The list's distances and energies, per Co, are from rougher runs with fewer k-points, on the structure relaxed from parallel spins. With the two compared states relaxed and with the full k-points, this state lies 26 meV per Co below parallel spins. The order that is lowest in the list has no final run to set against this one, so the pattern of the opposed spins is in doubt. The list leaves out further states, from −25 up.", "The electrons with a U may settle in several states, and this is the lowest that a search found in this cell."]}}